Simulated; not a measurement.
{"formula": "AuScS2", "space_group": "R-3m", "property": "electric field gradients and quadrupole couplings", "method": {"name": "r²SCAN", "program": "dft", "known_error": "These runs use's own PAW data, which differ from the ground state's."}, "notes": ["The gradients are for atoms at rest. Vzz is the tensor's principal value of largest size. A coupling is the size of eQVzz/h, for the isotope's tabulated quadrupole moment Q (Stone, IAEA, INDC(NDS)-0833, 2021).", "Spin–orbit coupling is left out, which can move the gradients at and beside Au. In our tests it moved some heavy elements' by next to nothing, and Bi's in Bi₂Se₃ by over half.", "The remaining notes are on the crystal's structure and ground state.", "The gap in r²SCAN is typically 20 to 30% too narrow, by our tests.", "With spin–orbit coupling a gap in r²SCAN is usually too narrow, so it needn't be nearer the real one than the gap without."], "values": {"sites": {"Au": {"Vzz_1e21_V_per_m2": -47.1, "asymmetry": 0.0, "Vzz_axis": "along c (towards a neighbouring S)", "isotope": "197Au", "quadrupole_coupling_size_MHz": 623, "highest_NQR_line_MHz": 312}, "Sc": {"Vzz_1e21_V_per_m2": 0.28, "asymmetry": 0.0, "isotope": "45Sc", "quadrupole_coupling_size_MHz": 1.49, "highest_NQR_line_MHz": 0.319}, "S": {"Vzz_1e21_V_per_m2": 7.23, "asymmetry": 0.0, "isotope": "33S", "quadrupole_coupling_size_MHz": 12.1, "highest_NQR_line_MHz": 6.06}}}, "structure": {"cell": {"a": 3.793, "c": 21.913}, "sites": [["Au", "3a", 0, 0, 0], ["Sc", "3b", 0, 0, 0.5], ["S", "6c", 0, 0, 0.1044]], "relaxed_in": "r²SCAN", "starting_structure": "a calculated one, made by putting other elements into a structure from the Materials Project or the Crystallography Open Database and relaxing it with the learned potential PET-OMat"}, "ground_state": {"method": "r²SCAN", "program": "dft", "energy_above_hull_meV_per_atom": 24, "magnetic_order": "none"}, "notes_on_the_results": {"notes": ["By Löwdin's projections in the DFT code, Au's d orbitals hold 9.70 electrons, and dxy + dx²−y² − (dxz + dyz)/2 − dz² is +0.25, with z along the axis of Vzz. These counts move charge from anions to cations, so they compare only between sites with like neighbours, and to about 0.03 electron. A positive imbalance makes Vzz more positive, but uneven p orbitals, which aren't counted, often outweigh it.", "The gradient at Au is less sure than the known error says. Those of linear gold(I) were 11 to 38% too small, and those of square-planar gold(III) up to 1.9 mm/s off, most of all where the measured one is near zero."]}, "run_times": {"this_property": ["r²SCAN single point with electric field gradients (4 atoms, 400 k-points): 10 s on 4 vCPUs (Intel Xeon).", "r²SCAN single point (4 atoms, 400 k-points): 5 s on 4 vCPUs (AMD EPYC).", "Together these used 60 vCPU-seconds."]}}